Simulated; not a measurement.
{"formula": "Sr2PtZnN", "space_group": "P2_1/m", "property": "relaxed structure and formation energy", "method": {"name": "r²SCAN", "program": "our DFT code", "known_error": "On compounds other than oxides and halides in our tests, it missed measured formation enthalpies by 0.06 eV per atom and volumes by 1.6% on average. Its competing phases and elements may have used any of our builds. Put on one zero, their energies agreed within 0.13 meV per atom in nine of ten, but about one magnetic run in fifty ended in another state."}, "notes": ["A learned potential took the relaxation's first steps, and DFT finished it. No distortion of lower symmetry was looked for, except any that an order of spins or orbitals brings, so the crystal may be unstable against one.", "The values with spin–orbit coupling rest on a further run, with no atom moved. All the others leave it out. In our tests on six compounds, our DFT code and VASP differed by 0.01 eV per atom on average in the coupling's effect on the formation energy.", "The hull is built from a list of measured and predicted phases of these elements, in the same method. Most of those were relaxed by a learned potential and then loosely by DFT, which in a few left the potential's cell as it was.", "In our tests the cohesive energies of 22 transition metals missed by 0.4 eV per atom on average, and a compound carries its elements' errors in proportion.", "The states at the Fermi level are averaged over about 0.1 eV.", "A label such as Sr1 counts that element's sites, in the structure's order.", "The formation energy is relative to fcc Sr (ferromagnetic in r²SCAN, unlike the real metal; the moments lower that metal by about 8 meV per Sr atom), fcc Pt, hcp Zn and N₂ molecules.", "Our list of phases has no other structure of this formula, so none was compared."], "values": {"formation_energy_eV_per_atom": -0.708, "energy_above_hull_meV_per_atom": 74, "cohesive_energy_eV_per_atom": 3.81, "band_gap_eV": 0.0, "states_at_fermi_level_per_eV_per_atom": 0.36, "unenhanced_sommerfeld_coefficient_mJ_per_K2_per_mol_of_atoms": 0.86, "density_g_per_cm3": 6.73, "volume_Å3_per_atom": 22.18, "magnetic_order": "none", "formation_energy_with_spin_orbit_eV_per_atom": -0.681, "band_gap_with_spin_orbit_eV": 0.0, "states_at_fermi_level_with_spin_orbit_per_eV_per_atom": 0.39, "dimensions_of_bonding": 3, "is_polar": false, "nearest_neighbours_Å": {"Zn–N": 1.89, "Pt–Zn": 2.46, "Sr–N": 2.5}, "neighbours": {"Sr1": "2 N at 2.68 Å (98° apart), 3 Pt (1 at 3.16 and 2 at 3.27 Å) and 3 Zn (2 at 3.24 and 1 at 3.27 Å)", "Sr2": "3 N (1 at 2.50 and 2 at 2.73 Å), 3 Zn (2 at 3.27 and 1 at 3.36 Å), 3 Pt (2 at 3.31 and 1 at 3.59 Å) and 3 Sr (1 at 3.59 and 2 at 3.67 Å)", "Pt": "2 Zn at 2.46 Å (110° apart) and 6 Sr at 3.16 to 3.59 Å", "Zn": "1 N at 1.89 Å, 2 Pt at 2.46 Å and 6 Sr (2 at 3.24, 3 at 3.27 and 1 at 3.36 Å)", "N": "1 Zn at 1.89 Å and 5 Sr (1 at 2.50, 2 at 2.68 and 2 at 2.73 Å) [NZnSr₅ octahedron, angles 83 to 98°]"}, "lowest_mixture_of_other_formulas": [{"formula": "Sr2ZnN2", "space_group": "I4/mmm", "share_of_atoms": 0.5, "formation_energy_eV_per_atom": -0.725, "structure_is_from": "the Materials Project"}, {"formula": "Sr2Pt2Zn", "space_group": "Immm", "share_of_atoms": 0.5, "formation_energy_eV_per_atom": -0.839, "structure_is_by_analogy": true}], "energy_above_that_mixture_meV_per_atom": 74}, "structure": {"cell": {"a": 6.812, "b": 4.039, "c": 8.508, "beta": 108.62}, "sites": [["Sr", "2e", 0.1697, 0.25, 0.3768], ["Sr", "2e", 0.2075, 0.25, 0.9656], ["Pt", "2e", 0.6852, 0.25, 0.3046], ["Zn", "2e", 0.5313, 0.25, 0.7387], ["N", "2e", 0.8235, 0.25, 0.8282]], "relaxed_in": "r²SCAN", "before_relaxation": {"source": "a calculated one from the Alexandria database", "space_group": "P2_1/m", "cell": {"a": 6.949, "b": 4.026, "c": 8.608, "beta": 108.64}, "sites": [["Sr", "2e", 0.1715, 0.25, 0.378], ["Sr", "2e", 0.204, 0.25, 0.964], ["Pt", "2e", 0.6918, 0.25, 0.3041], ["Zn", "2e", 0.5324, 0.25, 0.7423], ["N", "2e", 0.8235, 0.25, 0.8285]]}}, "notes_on_the_results": {"notes": ["Through its 2 N, Sr1 shares an edge with 1 Sr, and corners with 6 Sr (Sr–N–Sr 94 to 177°). Through its 3 N, Sr2 shares edges with 3 Sr, and corners with 6 Sr (Sr–N–Sr 94 to 177°). That count leaves out Pt and Zn.", "No lower state came from starting with parallel or opposed spins."]}, "run_times": {"relaxation_and_ground_state": ["The learned potential PET-MAD, first guess at the structure, which DFT may not use (10 atoms): 14 s on 4 vCPUs (AMD EPYC).", "Our DFT code, r²SCAN single point, 4 runs (10 atoms): from 8 s (144 k-points, light settings) to 13 s (48 k-points, spin-polarised) on 4 vCPUs (AMD EPYC), summing to 39 s.", "Our DFT code, r²SCAN single point, 9 runs: from 9 s (10 atoms, 144 k-points, spin-polarised, light settings) to 17 s (20 atoms, 84 k-points, spin-polarised, light settings) on 16 vCPUs (AMD EPYC), summing to 1.8 min.", "Our DFT code, r²SCAN relaxation, 2 runs (10 atoms): 17 s (168 k-points, 7 steps) and 23 s (384 k-points, 5 steps) on 16 vCPUs.", "Our DFT code, r²SCAN single point with band energies (10 atoms, 200 k-points, bands at 306 k-points): 13 s on 16 vCPUs (AMD EPYC).", "Our DFT code, r²SCAN single point with density of states (10 atoms, 96 k-points, 768-point k-mesh for the density of states): 8 s on 16 vCPUs (AMD EPYC).", "Our DFT code, r²SCAN+SOC single point with density of states (10 atoms, 96 k-points, 768-point k-mesh for the density of states): 37 s on 16 vCPUs (AMD EPYC).", "Together these used 59 vCPU-minutes."]}}